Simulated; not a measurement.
{"formula": "BaSrPdAu", "space_group": "Amm2", "property": "optical response and colour of a metal", "method": {"name": "r²SCAN", "program": "dft", "known_error": "In our tests on 21 metals, its reflectance near 633 nm missed the measured one by 4 percentage points in the median, but by 19 to 28 in copper, TiN and AuAl₂, and in an earlier test by 38 in VN."}, "notes": ["The spectrum is that of independent particles, without local fields or spin–orbit coupling. The free electrons' damping isn't calculated, but taken as 0.1 eV. The transitions between bands are smeared by 0.1 eV, and their lifetimes, which would smooth peaks and dips, are left out.", "A reflectance is a flat surface's at normal incidence, and the colour is that of its mirror reflection in daylight. They and ε are means over polarisations. The film is free-standing and has that mean ε, and the sunlight is AM1.5G. The sphere is far smaller than the wavelength, and a value for a range is a mean over photon energy. The dip is the lowest clear local minimum from 390 to 750 nm, and its place is only rough.", "r²SCAN puts the filled d bands of Au too high, so any transitions from them begin too low, in a true metal by some tenths of an eV.", "The lowest plasmon is taken as the first energy at which ε₁ rises through zero with an ε₂ under 2, or under 5 if that zero is sharp. The strongest peak of energy loss can lie far higher. Over 8 eV ε₁ often grazes zero, so the plasmon can be many eV wide, and another zero could have counted. Its energy hasn't been tested against measurement."], "values": {"unscreened_plasma_energy_of_free_electrons_eV": 3.58, "least_unscreened_plasma_energy_over_polarisations_eV": 3.17, "polarisation_of_plasmon_and_onset": "along a", "lowest_plasmon_eV": 8.08, "interband_onset_eV": null, "reflectance_percent": {"450 nm": 46, "550 nm": 41, "633 nm": 50, "650 nm": 52}, "permittivity_at_633_nm": {"ε1": -2.8, "ε2": 11}, "dip_in_reflectance": {"wavelength_nm": 530, "reflectance_percent": 41}, "interband_ε2": {"0.5 eV": 19, "0.75 eV": 22, "1 eV": 13, "1.25 eV": 12, "1.5 eV": 18, "2 eV": 10, "3 eV": 7.1, "5 eV": 4.3}, "plasmonic_quality_−ε1/ε2_at_633_nm": 0.25, "colour_CIELAB": {"L*": 72, "a*": 5, "b*": -3, "C*": 6}, "sunlight_absorbed_by_an_opaque_piece_percent": 51, "daylight_through_a_10_nm_film_percent": 40, "width_of_hyperbolic_range_eV": 0.0, "absorption_of_a_small_sphere_in_water_um2_per_um3": {"400 to 700 nm": 25, "700 to 1350 nm": 8.1}, "mean_interband_ε2_from_800_to_2500_nm": 17}, "structure": {"cell": {"a": 4.736, "b": 4.383, "c": 11.677}, "sites": [["Ba", "2a", 0, 0, 0], ["Sr", "2b", 0.5, 0, 0.2773], ["Pd", "2a", 0, 0, 0.7147], ["Au", "2b", 0.5, 0, 0.5705]], "relaxed_in": "r²SCAN", "starting_structure": "a calculated one from the Alexandria database"}, "ground_state": {"method": "r²SCAN", "program": "dft", "energy_above_hull_meV_per_atom": 8, "magnetic_order": "none"}, "notes_on_the_results": {"notes": ["The free electrons' plasma energy is 3.58 eV (3.9 along a, 3.6 along b and 3.2 along c). The plasmon is given for light polarised along a, where the crystal conducts best. That polarisation's ε₁ first rises through zero at 1.16 eV, but with an ε₂ of 15 that is too damped to count as a plasmon. The lowest zero that is sharp, or has little loss, is the plasmon at 8.08 eV.", "Up to 8 eV, the mean ε₂ of the transitions between bands has local peaks of 24 at 0.7 eV and 18 at 1.6 eV. For light polarised along a, the ε₂ of the transitions between bands is already over 1 at 0.3 eV, the lowest energy that is looked at, so no onset is given. A clear window, in which it stays under 1 just above the plasmon, is looked for only where the plasmon lies under 5 eV.", "At 633 nm, by axis, ε is −6.7 + 12i along a, −0.34 + 9.9i along b and −1.3 + 12i along c. Depending on the polarisation, it reflects 59% along a, 43% along b and 47% along c, a contrast of 17 points by the unrounded values.", "Between 0.5 and 5 eV, a small sphere of it in water absorbs with its most prominent peak at 4.32 eV, where its cross-section for each volume is 77 μm² per μm³ and ε is −1.5 + 3.6i for the polarisation that absorbs most. The sphere's plasmon needs ε₁ near −3.5 and a small ε₂.", "From 3.32 eV to 5.90 eV, ε₁ is negative for one polarisation and positive for another, and that is the widest of several such stretches. But to count as hyperbolic it has to be larger in size than ε₂ in both, and no such range is 0.05 eV wide. Within that stretch it comes nearest at 4.16 eV, where ε is −1.4 + 4.6i along a, 2.3 + 3.6i along b and −2.3 + 4.7i along c."]}, "run_times": {"this_property": ["r²SCAN single point with independent-particle optics (4 atoms, 480 k-points, 240-point k-mesh for the optics, 79 bands, k·p interpolation between the k-points): 44 s on 4 vCPUs (AMD EPYC)."]}}